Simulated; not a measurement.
{"formula": "CsHgBr3", "space_group": "P3_121", "property": "relaxed structure and formation energy", "method": {"name": "r²SCAN+rVV10", "program": "dft", "known_error": "On compounds with a large volume per atom in our tests, it missed measured formation enthalpies by 0.06 eV per atom and volumes by 1.7% on average. Its competing phases and elements may have used any of our builds. Put on one zero, their energies agreed within 0.13 meV per atom in nine of ten, but about one magnetic run in fifty ended in another state."}, "notes": ["The values with spin–orbit coupling rest on a further run, with no atom moved. All the others leave it out.", "The hull is built from a list of measured and predicted phases of these elements, in the same method. Most of those were relaxed by a learned potential and then loosely by DFT, which in a few left the potential's cell as it was.", "A label such as Br1 counts that element's sites, in the structure's order.", "The formation energy is relative to bcc Cs, solid Hg and solid Br₂.", "The gap of a halide in r²SCAN+rVV10 is typically 25 to 35% too narrow, by our tests."], "caution": "Some of these results are doubtful; see the notes after them.", "structure": {"cell": {"a": 8, "c": 9.722}, "sites": [["Cs", "3a", 0.3018, 0, "1/3"], ["Hg", "3b", 0.3299, 0, "5/6"], ["Br", "3a", 0.7902, 0, "1/3"], ["Br", "6c", 0.2429, 0.7341, 0.0092]], "relaxed_in": "r²SCAN+rVV10", "before_relaxation": {"source": "a calculated one from the Materials Cloud three-dimensional crystals database, as copied in the data set Massive Atomic Diversity", "space_group": "P3_121", "cell": {"a": 8.063, "c": 9.626}, "sites": [["Cs", "3a", 0.3101, 0, "1/3"], ["Hg", "3b", 0.3272, 0, "5/6"], ["Br", "3a", 0.7922, 0, "1/3"], ["Br", "6c", 0.2519, 0.7385, 0.0087]]}}, "values": {"formation_energy_eV_per_atom": -1.186, "energy_above_hull_meV_per_atom": 0, "cohesive_energy_eV_per_atom": 2.38, "band_gap_eV": 1.52, "gap_is_direct": false, "least_direct_gap_eV": 1.8, "density_g_per_cm3": 5.3, "volume_Å3_per_atom": 35.92, "magnetic_order": "none", "formation_energy_with_spin_orbit_eV_per_atom": -1.183, "band_gap_with_spin_orbit_eV": 1.5, "least_direct_gap_with_spin_orbit_eV": 1.72, "dimensions_of_bonding": 3, "is_polar": false, "nearest_neighbours_Å": {"Hg–Br": 2.54, "Cs–Br": 3.7}, "neighbours": {"Cs": "12 Br at 3.70 to 4.48 Å [distorted CsBr₁₂ cuboctahedron]", "Hg": "6 Br (2 at 2.54, 2 at 2.82 and 2 at 3.21 Å)", "Br1": "2 Hg at 2.82 Å (165° apart) and 4 Cs (2 at 3.89, 1 at 3.91 and 1 at 4.09 Å)", "Br2": "2 Hg at 2.54 and 3.21 Å (160° apart) and 4 Cs at 3.70 to 4.48 Å"}, "lowest_mixture_of_other_formulas": [{"formula": "CsHg2Br5", "space_group": "P2_1/m", "share_of_atoms": 0.533, "formation_energy_eV_per_atom": -0.947, "structure_is_from": "the Materials Project"}, {"formula": "Cs2HgBr4", "space_group": "P2_1/m", "share_of_atoms": 0.467, "formation_energy_eV_per_atom": -1.438, "structure_is_from": "the Materials Project"}], "energy_above_that_mixture_meV_per_atom": -10}, "measured": ["Measured on CsHgBr3 (trigonal noncentrosymmetric, P32): band gap 3.0 eV (powder, UV-vis diffuse reflectance).", "Measured on CsHgBr3 (P32): volume 37.04 Å³/atom (296 K, diffraction)."], "notes_on_the_results": {"notes": ["A learned potential took the relaxation's first steps, and DFT finished it. Its relaxation looked for no distortion of lower symmetry, except any that an order of spins or orbitals brings. A separate calculation of its harmonic phonons, in the same method, gave an imaginary mode. That may mean that the crystal would distort at 0 K. These values are for the structure as given.", "Through its 6 Br, Hg shares corners with 6 Hg (Hg–Br–Hg 160 to 165°). That count leaves out Cs.", "Another structure of this formula, one from the Materials Project in space group C2/c, lies 1 meV per atom below the crystal, which counts as a tie, and has nearly the same volume.", "No moments survive from a start with parallel spins.", "The band gap is indirect, from M to Γ. The least direct gap lies at Γ."]}, "run_times": {"relaxation_and_ground_state": ["r²SCAN+rVV10 single point, 2 runs (15 atoms, 18 k-points): 18 s and 29 s (spin-polarised) on 4 vCPUs (AMD EPYC).", "r²SCAN+rVV10 relaxation, 2 runs (15 atoms): 15 s (100 k-points, 2 steps) and 21 s (18 k-points, 8 steps) on 16 vCPUs (AMD EPYC).", "r²SCAN+rVV10 single point with band energies, 2 runs (15 atoms, 18 k-points): 14 s (bands at 21 k-points) and 15 s (bands at 45 k-points) on 16 vCPUs (AMD EPYC).", "r²SCAN+rVV10+SOC single point with band energies (15 atoms, 18 k-points, bands at 9 k-points): 26 s on 16 vCPUs (AMD EPYC).", "Together these used 27 vCPU-minutes."]}}